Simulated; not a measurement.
{"formula": "BaAg8Zn4", "space_group": "I4/mmm", "property": "plasma frequency and Fermi velocity", "method": {"name": "r²SCAN", "program": "The DFT code and BoltzTraP2 26.3.1", "known_error": "In our tests on 28 metals, its plasma frequencies missed the measured ones by 13% in the median and were mostly too high, most of all in the magnets Fe and FeSn, at 1.7 and 2.6 times the measured."}, "notes": ["BoltzTraP2 interpolated the bands from 1595 irreducible k-points. The sums over the Fermi surface are at 300 K, without spin–orbit coupling. The plasma frequency is Drude's, unscreened. All electrons are taken to have one mean free path λ, which isn't calculated. Correlations that make electrons heavier are left out."], "values": {"plasma_frequency_eV": 5.55, "rms_fermi_velocity_1e5_m_per_s": 7.49, "resistivity_times_mean_free_path_1e-16_ohm_m2": 12.8, "lowest_plasma_frequency_eV": 5.32, "highest_plasma_frequency_eV": 5.66, "resistivity_times_mean_free_path_along_best_axis_1e-16_ohm_m2": 12.6, "resistivity_times_mean_free_path_along_worst_axis_1e-16_ohm_m2": 13.5}, "structure": {"cell": {"a": 9.538, "c": 5.263}, "sites": [["Ba", "2a", 0, 0, 0], ["Ag", "8i", 0.3522, 0, 0], ["Ag", "8j", 0.2702, 0.5, 0], ["Zn", "8f", 0.25, 0.25, 0.25]], "relaxed_in": "r²SCAN", "starting_structure": "a calculated one from the Alexandria database"}, "ground_state": {"method": "r²SCAN", "program": "dft", "energy_above_hull_meV_per_atom": 27, "magnetic_order": "none"}, "notes_on_the_results": {"notes": ["The plasma frequency is 5.66 eV in the ab plane and 5.32 along c, with a root mean square of 5.55. On their own k-mesh, these sums have 0.39 states per eV and atom at the Fermi level.", "The resistivity times λ is 12.6 × 10⁻¹⁶ Ω m² in the ab plane and 13.5 along c, with a harmonic mean of 12.8."]}, "run_times": {"this_property": ["r²SCAN single point with band energies (13 atoms, 180 k-points, bands at 42 k-points): 30 s on 4 vCPUs (AMD EPYC).", "r²SCAN single point with band energies, 9 runs (13 atoms, 180 k-points): from 13 s (bands at 110 k-points) to 43 s (bands at 320 k-points) on 16 vCPUs (AMD EPYC), summing to 4.6 min.", "BoltzTraP2, band interpolation and Boltzmann transport, 5 runs (13 atoms, 7 bands): from 8 s (42 irreducible k-points) to 28 s (1,595 irreducible k-points) on 4 vCPUs (AMD EPYC), summing to 71 s.", "Together these used 81 vCPU-minutes."]}}